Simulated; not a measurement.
{"formula": "CaYRhPd", "space_group": "F-43m", "property": "vacancy", "of": {"defect": "Pd vacancy", "charge": 0}, "method": {"name": "r²SCAN supercell, relaxed in a fixed cell", "program": "dft", "known_error": "In 25 pure metals the vacancy's energy was 0.3 eV from the measured one on average and up to 1.1 eV off; no alloy or metallic compound was checked, and of magnetic compounds only two oxides, whose O vacancies were 0.3 and 0.9 eV too high."}, "notes": ["It is in a supercell of 48 atoms that repeats every 9.7 Å.", "In the compound the chemical potential of Pd is at most its element's, and wherever it is lower, the vacancy costs less by as much."], "values": {"formation_energy_with_its_atom_put_in_its_element_eV": 1.39, "the_same_with_no_atom_moved_eV": 1.42, "element_as": "fcc Pd (space group Fm-3m, ferromagnetic in r²SCAN, unlike the real metal; the moments lower that metal by about 10 meV per Pd atom)", "change_of_net_moment_muB": 0.0}, "structure": {"cell": {"a": 6.889}, "sites": [["Ca", "4a", 0, 0, 0], ["Y", "4b", 0.5, 0.5, 0.5], ["Rh", "4c", 0.25, 0.25, 0.25], ["Pd", "4d", 0.75, 0.75, 0.75]], "relaxed_in": "r²SCAN", "starting_structure": "a calculated one from the Alexandria database"}, "ground_state": {"method": "r²SCAN", "program": "dft", "energy_above_hull_meV_per_atom": 75, "magnetic_order": "none"}, "notes_on_the_results": {"notes": ["Relaxing moves the nearest atoms: 4 Ca by 0.06 Å inwards; 4 Y by 0.02 Å outwards; 6 Rh by 0.03 Å outwards.", "A learned potential (PET-OMat) gave DFT its first guess, and found no other low minimum by pushing the atoms around this vacancy."]}, "run_times": {"this_property": ["The learned potential PET-OMat, relaxations of a supercell with a vacancy (47 atoms, 1 defect position): 21 s on 16 vCPUs (AMD EPYC).", "r²SCAN relaxation in a fixed cell, 2 runs (18 k-points, 3 steps): 44 s (48 atoms) and 67 s (47 atoms) on 16 vCPUs (Intel Xeon).", "r²SCAN single point, 4 runs (47 atoms): from 21 s (18 k-points) to 5.2 min (144 k-points) on 16 vCPUs, summing to 8.7 min.", "r²SCAN single point, 2 runs (4 atoms): 7 s (6×6×6 k-mesh) and 14 s (12×12×12 k-mesh) on 4 vCPUs (Intel Xeon).", "Together these used 2.9 vCPU-hours.", "Its runs, timed or not, include those on the perfect crystal, but not any shared ones behind its element's energy."]}}